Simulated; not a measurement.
{"formula": "Mg3Zn3Ga", "space_group": "C2/m", "property": "electric field gradients and quadrupole couplings", "method": {"name": "r²SCAN", "program": "dft", "known_error": "In our tests on 74 crystals, 83 quadrupole couplings of various elements lay typically 10% from the measured ones, and within 25% four times in five, though small ones can be far off."}, "notes": ["The gradients are for atoms at rest. Vzz is the tensor's principal value of largest size. A coupling is the size of eQVzz/h, for the isotope's tabulated quadrupole moment Q (Stone, IAEA, INDC(NDS)-0833, 2021). A site's number counts its element's sites in the structure's order."], "values": {"sites": {"Mg1": {"Vzz_1e21_V_per_m2": -0.44, "asymmetry": 0.25, "isotope": "25Mg", "quadrupole_coupling_size_MHz": 2.13, "highest_NQR_line_MHz": 0.632}, "Mg2": {"Vzz_1e21_V_per_m2": -0.47, "asymmetry": 0.17, "isotope": "25Mg", "quadrupole_coupling_size_MHz": 2.27, "highest_NQR_line_MHz": 0.677}, "Mg3": {"Vzz_1e21_V_per_m2": -0.6, "asymmetry": 0.08, "isotope": "25Mg", "quadrupole_coupling_size_MHz": 2.87, "highest_NQR_line_MHz": 0.859}, "Zn1": {"Vzz_1e21_V_per_m2": 3.22, "asymmetry": 0.66, "isotope": "67Zn", "quadrupole_coupling_size_MHz": 9.49, "highest_NQR_line_MHz": 2.66}, "Zn2": {"Vzz_1e21_V_per_m2": 5.49, "asymmetry": 0.39, "isotope": "67Zn", "quadrupole_coupling_size_MHz": 16.2, "highest_NQR_line_MHz": 4.72}, "Zn3": {"Vzz_1e21_V_per_m2": 4.93, "asymmetry": 0.34, "isotope": "67Zn", "quadrupole_coupling_size_MHz": 14.5, "highest_NQR_line_MHz": 4.27}, "Ga": {"Vzz_1e21_V_per_m2": 6.9, "asymmetry": 0.37, "Vzz_axis": "along b", "isotope": "69Ga", "quadrupole_coupling_size_MHz": 28.5, "highest_NQR_line_MHz": 14.6}}}, "structure": {"cell": {"a": 10.227, "b": 3.276, "c": 15.296, "beta": 105.43}, "sites": [["Mg", "4i", 0.0175, 0, 0.1366], ["Mg", "4i", 0.1309, 0, 0.4274], ["Mg", "4i", 0.2465, 0, 0.7154], ["Zn", "4i", 0.3646, 0, 0.985], ["Zn", "4i", 0.4036, 0, 0.4276], ["Zn", "4i", 0.4818, 0, 0.2816], ["Ga", "4i", 0.2876, 0, 0.1352]], "relaxed_in": "r²SCAN", "starting_structure": "a calculated one from the Alexandria database"}, "ground_state": {"method": "r²SCAN", "program": "dft", "energy_above_hull_meV_per_atom": 73, "magnetic_order": "none"}, "notes_on_the_results": {"notes": ["By Löwdin's projections, Ga's p orbital along the axis of Vzz holds 0.93 electrons, and the two across it 1.29 each on average. These counts move charge from anions to cations, so they compare only between sites with like neighbours, and to about 0.03 electron. In our tests such counts followed large changes of a gradient, but not always those of about 10%.", "At Mg1, Mg2, Mg3, Zn1, Zn2 and Zn3, a coarser mesh of k-points may change the gradient by up to a quarter, or by 0.04 × 10²¹ V/m² where it is small."]}, "run_times": {"this_property": ["r²SCAN single point with electric field gradients, 2 runs (14 atoms): 23 s (405 k-points) and 31 s (972 k-points) on 16 vCPUs.", "r²SCAN single point (14 atoms, 405 k-points): 13 s on 16 vCPUs (AMD EPYC).", "Together these used 18 vCPU-minutes."]}}